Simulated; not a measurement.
{"film": "amorphous Ga–Zn oxide (Ga:Zn = 2:1)", "defect": "one added H", "method": "Plane-wave PAW DFT in VASP 6.6.1, with the potentials In_d, Ga_d_GW, Zn, O and H, at 450 eV, in a periodic amorphous cell of about 72 metal atoms, made self-consistent at the one k-point (¼, ¼, ¼). Each run begins with a rough one in PBEsol, which in a charged cell gives a BRMIX warning, as it starts from neutral atoms. Every run is a single point at a structure that r²SCAN relaxed in our DFT code, in a cell that a learned potential had quenched. A defect's structure is a minimum from a search about one site. It needn't be the lowest there, nor its charge the stable one. The cell has one defect for about 100 O, and a uniform background cancels any charge. Its O are matched to the perfect film's by the least movement, which also names any vacant site, and a distance from the defect is from the nearest of that site and its H. r²SCAN and LAK are meta-GGAs, and HSE06 is a screened hybrid. A shift is a core electron's binding energy, as XPS sees it, less its element's mean in the perfect cell. An initial-state shift has no hole, and is that of the depth of r²SCAN's 1s level, for the metals too. A shift with the hole comes from the cost in total energy of taking an electron from one atom's O 1s, In 3d, Ga 2p or Zn 2p shell and out of the cell, while the valence electrons relax, without spin, and the atoms and the other core electrons are held. That cost less the 1s level's depth is set against its mean over eight O, or two atoms of that metal, drawn at random from the perfect cell, and the difference is added to the initial-state shift. A defect's cell is aligned with the perfect one on the levels of the half of the atoms that lie furthest from the defect. The atoms described are any hydroxyl's O, the nearest metal to any H on metal and, where electrons are trapped, the nearby metal or pair of metals whose spheres gain most s electrons in r²SCAN. Beside an H, those must also match the metals that hold the electrons in our DFT code. If that leaves no O or no metal, the most changed one is added, which is that within 4 Å whose 1s level the defect moves most, up or down. In, Ga and Zn count as bonded to O within 2.65, 2.35 and 2.5 Å, and to H within 2.45, 2.2 and 2.25, and H to O within 1.3.", "film's_making": "The film is modelled by 8 cubic, periodic and stoichiometric cells of 168 atoms, with no surface and no hydrogen of their own. A learned potential cooled each from a melt, at 10 K/ps from 1,900 to 700 K, at no pressure. r²SCAN relaxed the cells to zero pressure, though a cube keeps a shear stress of about 1 GPa, and aged them: it put a vacancy (neutral, and +2) or a proton at each O, or a hydride beside each metal atom, relaxed, undid that and relaxed again, and kept any form that was over 0.04 eV lower with no O–O or metal–metal bond. A wider search can still find lower ones. A sputtered or ALD film isn't made so, and its structure may differ.", "known_errors": "An initial-state shift can have the wrong sign beside a defect: in our first 450 or so defects, r²SCAN's hole added 0.4 to 1.0 eV at a hydroxyl, and took 0.3 to 1.0 eV from a metal with trapped electrons, 0.2 ± 0.1 from a hydride's metal and 0.1 ± 0.2 from an O beside a vacancy. Beside a charged defect that was alone, with no free carriers, the shifts would be roughly 0.2 eV higher for each positive charge and lower for each negative one, which can be 100% of them, and that isn't added. The few drawn atoms leave the zero of the shifts with a hole unsure by about 0.04 eV, or 8% of a shift of 0.5 eV. In five defects' cells, a cutoff of 600 eV or four k-points moved r²SCAN's shifts by at most 0.01 eV, or 2% of their mean size. Between gases, such shifts were within about 5% of those of PySCF with all electrons, though each metal had only two or three gases. No larger cell was tried, and no second code has repeated a film.", "lab_check": "Against hydroxyls' measured O 1s shifts in eight crystalline hydroxides and oxyhydroxides, r²SCAN's were 14% (0.16 eV) off on average, mostly too small, which passes our bar of 25%. LAK's and HSE06's were 12% off. In amorphous InGaZnO₄, ZnGa₂O₄ and ZnAl₂O₄, seven separations of O 1s from a metal's line, less the same in that metal's own oxide, were 92% (0.23 eV) off in r²SCAN, which misses that bar, though the sources themselves scatter by 0.1 to 0.3 eV. The shifts of metal–metal bonds in GaSe and InSe had the right sign and were 33% too small, but are too few for a test. No shift at a vacancy or a hydride was checked.", "series": "XPS shifts: added H atoms in amorphous Ga–Zn oxide (Ga:Zn = 2:1)", "cell": {"name": "cell 5, site 133", "atoms_with_no_defect": "Ga48 Zn24 O96", "side_Å": 12.79, "film's_density_g/cm³": 5.08}, "charge": "−1", "hydrogen_is": "a hydroxyl", "atoms_within_4_Å_of_the_defect_or_described_below,_by_their_numbers_in_this_cell,_xyz_in_Å": "H 168: 0.00 0.00 0.00; O 80: -0.42 0.83 0.27; O 143: -1.50 -1.01 -1.39; Ga 40: -2.27 0.54 -0.56; Zn 51: 0.86 2.23 -0.45; Zn 68: -0.29 0.50 2.39; O 94: 1.45 -0.34 2.05; Ga 16: -1.19 -2.70 -0.69; O 133: -0.82 -2.72 1.13; O 135: 0.73 -0.43 -3.05; O 161: -1.75 1.35 -2.27; Ga 38: -1.08 -0.19 -3.17; O 160: -1.76 -0.72 2.80; O 105: 1.93 2.15 -2.04; O 153: 1.49 3.01 1.19; Ga 24: 2.81 1.06 1.94; O 146: 3.48 0.89 0.22; O 111: 2.83 -1.94 -1.17; Zn 55: 1.46 -2.17 -2.54; O 124: -3.08 1.99 0.27; O 101: -3.66 -0.47 0.25; O 98: 0.01 -3.28 -1.89; O 109: -0.85 2.19 3.11; Ga 45: 3.72 -0.33 -1.15; Ga 4: 1.96 0.87 -3.37", "about_this_form": ["Its H is bonded as at charge +1, and metals nearby trap the two further electrons. Except in Ga-rich films with no In, such forms nearly always lie over their site's form at +1 in HSE06, even with the Fermi level at the conduction edge.", "The film doesn't go back once this defect is undone, so its changes include a lasting rearrangement."], "atoms": [{"line": "O 1s of atom 80", "is": "a hydroxyl's O", "neighbours_(and_how_many_O_each_metal_has)": "Zn at 2.03 Å (4 O), Ga at 2.04 Å (5 O), Zn at 2.15 Å (4 O); H at 0.970 Å", "from_the_defect_Å": 0.97, "in_the_perfect_film": "Ga at 1.87 Å (5 O), Zn at 1.89 Å (4 O), Zn at 1.91 Å (4 O)", "moved_from_there_Å": 0.03, "initial-state_shift_in_r²SCAN_eV": 1.31, "of_which_the_change_from_the_perfect_film_eV": 2.08, "shift_with_the_hole_eV": {"r²SCAN": 1.86, "LAK": 1.97, "HSE06": 1.88}}, {"line": "Ga 2p of atom 24", "is": "a metal with a share of the trapped electrons", "neighbours": "O at 1.85 and 1.95 Å; nearest metal Zn at 2.43 Å", "from_the_defect_Å": 3.57, "in_the_perfect_film": "O at 1.82, 1.84, 1.87 and 1.91 Å; nearest metal Ga at 2.93 Å", "moved_from_there_Å": 2.24, "s_electrons_gained_in_r²SCAN": 0.25, "initial-state_shift_in_r²SCAN_eV": -0.07, "of_which_the_change_from_the_perfect_film_eV": -0.41, "shift_with_the_hole_eV": {"r²SCAN": -0.49, "LAK": -0.46, "HSE06": -0.54}}], "other_atoms_within_4_Å": {"columns": "the atom (and its neighbours), its distance from the defect in Å, its initial-state shift in r²SCAN, and the change in that from the perfect film, in eV", "rows": ["O 143 (Ga3, was Ga3Zn) 2.28 -0.17 0.33", "Ga 40 (5 O) 2.40 0.07 0.56", "Zn 51 (4 O) 2.44 0.53 0.57", "Zn 68 (4 O) 2.45 0.17 0.40", "O 94 (Ga2Zn) 2.53 -0.26 -0.51", "Ga 16 (4 O) 3.03 0.09 0.12", "O 133 (Ga3) 3.05 0.74 0.15", "O 135 (Ga2Zn) 3.17 0.12 0.05", "O 161 (Ga3) 3.17 0.59 0.29", "Ga 38 (5 O) 3.35 -0.03 0.22", "O 160 (Ga2Zn) 3.39 0.25 0.23", "O 105 (Ga2Zn) 3.53 0.06 -0.10", "O 153 (Ga2Zn) 3.56 0.51 0.62", "O 146 (Ga2Zn) 3.60 0.04 -0.26", "O 111 (Ga2Zn) 3.63 0.03 -0.12", "Zn 55 (4 O) 3.65 -0.45 -0.04", "O 124 (Ga3) 3.68 -0.58 0.11", "O 101 (Ga2Zn) 3.70 -0.20 0.25", "O 98 (GaZn2) 3.78 -0.06 0.06", "O 109 (Ga2Zn) 3.90 -0.16 0.20", "Ga 45 (4 O) 3.91 -0.03 -0.29", "Ga 4 (4 O) 3.99 -0.19 -0.08"]}, "initial-state_shifts_in_r²SCAN_of_the_cell's_95_O_other_than_a_hydroxyl's": {"mean_change_from_the_perfect_film_of_the_14_within_4_Å_eV": 0.09, "greatest_eV": {"here": 0.97, "at_the_same_sites_in_the_perfect_film": 0.9}, "number_over_+0.8_eV": {"here": 1, "at_the_same_sites_in_the_perfect_film": 1}}, "rough_addition_to_the_shifts_beside_the_defect_if_it_were_alone,_with_no_background_or_free_carriers,_as_a_point_charge_in_the_film's_calculated_static_permittivity_eV": -0.26, "mean_seconds_for_one_hole_on_16_vCPUs,_with_the_last_two_starting_from_r²SCAN's_orbitals": {"the start in PBEsol": 237, "r²SCAN": 318, "LAK": 322, "HSE06": 2891}, "run_times": ["r²SCAN ground state, with core levels and field gradients, in VASP, 2 runs (168 to 169 atoms): 668 to 681 s each on 16 vCPUs (AMD EPYC).", "single points with a core hole in r²SCAN, then LAK, then HSE06, in VASP, 2 runs (169 atoms): 3,756 to 3,784 s each on 16 vCPUs (AMD EPYC).", "LAK ground state, with core levels and field gradients, in VASP (169 atoms): 543 s on 16 vCPUs (Intel Xeon).", "HSE06 ground state, with core levels and field gradients, in VASP (169 atoms): 2,326 s on 16 vCPUs (AMD EPYC)."]}